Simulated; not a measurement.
{"formula": "K3Ta2AsSe11", "space_group": "Cc", "property": "the gap and the moments in a hybrid functional", "method": {"name": "a hybrid functional, starting from the crystal as relaxed in r²SCAN+rVV10", "program": "dft", "settings": {"hybrid": "r2SCAN0"}, "run_in": "r²SCAN0", "as_run": ["The DFT code calculated the crystal as relaxed in r²SCAN+rVV10, with no atom moved, in r²SCAN0, which has 25% exact exchange at every range, with the rest of exchange and correlation from r²SCAN."], "in_general": "Bands and any moments are made self-consistent in the hybrid from the ground state's magnetic order, with atoms held and without spin–orbit coupling. The less a crystal screens, the more exact exchange it needs. In our tests against 125 nonmagnetic solids' measured gaps, HSE06 was mostly nearer where PBE0 gave under 5 eV, which averaged 0.5 too wide. PBE0 was nearer above. Beyond 6.5 eV both fell short. The DFT code gives the levels and the moments, and our own scripts find the band edges among them."}, "notes": ["The DFT code calculated the crystal as relaxed in r²SCAN+rVV10, with no atom moved, in r²SCAN0, which has 25% exact exchange at every range, with the rest of exchange and correlation from r²SCAN."], "values": {"band_gap_by_r²SCAN0_in_eV": 2.78}, "structure": {"cell": {"a": 14.902, "b": 12.882, "c": 9.946, "beta": 100.61}, "sites": [["K", "4a", 0, 0.0674, 0], ["K", "4a", 0.1174, 0.417, 0.7547], ["K", "4a", 0.2431, 0.0751, 0.6626], ["Ta", "4a", 0.1988, 0.2286, 0.2728], ["Ta", "4a", 0.3832, 0.2921, 0.0878], ["As", "4a", 0.4604, 0.1495, 0.8173], ["Se", "4a", 0.0372, 0.1703, 0.6742], ["Se", "4a", 0.087, 0.3117, 0.0724], ["Se", "4a", 0.1174, 0.3497, 0.4268], ["Se", "4a", 0.1271, 0.076, 0.3299], ["Se", "4a", 0.2031, 0.2019, 0.0127], ["Se", "4a", 0.2986, 0.4656, 0.0264], ["Se", "4a", 0.3078, 0.4062, 0.2521], ["Se", "4a", 0.332, 0.248, 0.4838], ["Se", "4a", 0.3683, 0.1554, 0.2945], ["Se", "4a", 0.3915, 0.3159, 0.8284], ["Se", "4a", 0.395, 0.0922, 0.0123]], "relaxed_in": "r²SCAN+rVV10", "starting_structure": "a measured one from the Crystallography Open Database"}, "notes_on_the_results": {"notes": ["Band gap (r²SCAN0): 2.78 eV, indirect, from a point near k = (0.44, 0, 0.27) to a point near k = (0.85, 0, −0.58). At their nearest, the two edges' k-points lie 0.21 Å⁻¹ apart. The least direct gap is 2.84 eV, at a point near k = (0.73, 0.07, −0.58). r²SCAN+rVV10's own gap is 1.45 eV, from a point near k = (0, 0.65, 0) to a point near k = (0.85, 0, −0.58), and its least direct gap is 1.50 eV. Here k is in the reciprocal axes of the conventional cell."]}, "run_times": {"this_calculation": ["r²SCAN0 single point with band energies (34 atoms, 9 k-points, bands at 8 k-points): 2.4 min on 32 vCPUs (AMD EPYC)."]}}